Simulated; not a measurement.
{"formula": "BaHfSe3", "space_group": "C2/c", "property": "refractive index and optical absorption", "method": {"name": "r²SCAN+rVV10 by independent particles, moved to HSE06's gap, without excitons, local fields, phonons or spin–orbit coupling", "program": "dft", "known_error": "In our tests on 54 crystals with direct gaps over 1.2 eV, it missed the refractive index measured below the gap by 3% on average, while Abbe numbers were about a quarter too high, and absorption near the edge was often only half the measured."}, "notes": ["The remaining notes are on the crystal's structure and ground state.", "The ground state's two gaps alone don't show whether spin–orbit coupling has inverted the bands.", "With spin–orbit coupling a gap in r²SCAN+rVV10 is usually too narrow, unless the bands are inverted, so it needn't be nearer the real one than the gap without."], "caution": "Some of these results are doubtful; see the notes after them.", "values": {"refractive_index_at_long_wavelengths": 3.13, "electronic_permittivity": 9.87, "refractive_index_at_589_nm": 2.47, "refractive_index_at_589_nm_by_polarisation": {"along c": 1.73, "along b": 2.83, "perpendicular to the bc plane": 2.85}, "birefringence_at_long_wavelengths": 0.53, "birefringence_at_589_nm": 1.115, "abbe_number": null, "onset_of_direct_absorption_at_1_per_μm_eV": 0.57, "onset_above_band_gap_eV": 0.03, "onset_of_direct_absorption_at_10_per_μm_eV": 1.45, "direct_absorption_at_589_nm_per_μm": 7.6, "efficiency_of_an_ideal_solar_cell_0.5_μm_thick_by_direct_absorption_percent": 16.1}, "structure": {"cell": {"a": 7.156, "b": 12.408, "c": 6.467, "beta": 100.46}, "sites": [["Ba", "4e", 0, 0.3238, 0.25], ["Hf", "4a", 0, 0, 0], ["Se", "4e", 0, 0.8285, 0.25], ["Se", "8f", 0.2388, 0.4167, 0.6973]], "relaxed_in": "r²SCAN+rVV10", "starting_structure": "a calculated one from the Alexandria database"}, "ground_state": {"method": "r²SCAN+rVV10", "program": "dft", "energy_above_hull_meV_per_atom": 44, "magnetic_order": "none"}, "notes_on_the_results": {"notes": ["Every transition is moved up by 0.35 eV, which makes the least direct gap 0.54 eV, as in HSE06. That is also its band gap.", "The transition across r²SCAN+rVV10's least direct gap, at Γ, is allowed: its Kane energy 2|p|²/m is 1.34 eV, as a mean over polarisations. That is summed over the 2 transitions within about 0.03 eV of the lowest.", "Some polarisation reaches 1 per μm at 0.55 eV, and at 0.97 eV all of them do, a spread of 0.42 eV. The first polarisation lies at 46° from a and the last at 32° from a, 78° apart.", "Up to 8 eV, the mean ε₂, smoothed by 0.1 eV, has peaks of 7.1 at 1.6 eV, 7.4 at 3.2 eV and 9.4 at 5.2 eV.", "Light of 589 nm lies above the direct gap, so the index there is the real part of a complex one, which we haven't tested and which can change fast with the wavelength. The mean index rises by 0.5998 from 656 to 486 nm, for an Abbe number of 2.5, which doesn't count, since the crystal absorbs at or near those wavelengths.", "The mean indices, the absorption, its onsets and the efficiency are from n and k averaged over the three principal polarisations, whose permittivities are the eigenvalues of the complex tensor. The electronic permittivity is the mean of those eigenvalues in the static limit, and so needn't be the mean index squared. At 589 nm the three polarisations have indices of 1.74, 2.83 and 2.85, and coefficients 4πk/λ of 15, 3.8 and 3.6 per μm. The onsets that are given for single polarisations are for linear ones, which needn't be these. Where the polarisations differ much, a real film or powder can be far from their mean, depending on its grains' size and orientation.", "Sunlight (AM1.5G) offers 65.4 mA/cm² above the band gap of 0.54 eV, of which a film 500 nm thick on a mirror, with no reflection at its front, absorbs 63.2. With only the radiative loss of a perfect absorber with that gap, a film's efficiency would be 16.1%. That is as uncertain as the absorption near the edge.", "The shift exceeds the gap that it corrects, so the strength of the absorption near the edge is uncertain.", "Spin–orbit coupling, which is left out, narrows the least direct gap by 0.16 eV, and may move the onsets by as much. The absorption at 589 nm could then be much stronger.", "The onsets share the error of HSE06's gap. In our tests on 27 semiconductors to which it gave under 1 eV, HSE06 missed the measured gap by 0.2 eV on average.", "The remaining notes are on the crystal's structure and ground state.", "The crystal lies 44 meV per atom above another structure of this formula, one from our own calculations in space group Pnma.", "In r²SCAN+rVV10, a gap as narrow as this crystal's is often half the real one, or less."]}, "run_times": {"this_property": ["HSE06 single point with band energies, 2 runs (10 atoms, 75 k-points): 37 s (bands at 4 k-points) and 40 s (bands at 5 k-points) on 16 vCPUs (AMD EPYC).", "r²SCAN+rVV10 single point with independent-particle optics (10 atoms, 120 k-points, 60-point k-mesh for the optics, 155 bands, k·p interpolation between the k-points): 1.7 min on 4 vCPUs (AMD EPYC).", "r²SCAN+rVV10 single point with independent-particle optics (10 atoms, 120 k-points, 1 k-point for the optics, 34 empty bands): 53 s on 4 vCPUs (AMD EPYC).", "Together these used 31 vCPU-minutes."]}}